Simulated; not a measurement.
{"formula": "Co(OH)F", "space_group": "R3m", "property": "band gap", "method": {"name": "HSE06, without phonons or spin–orbit coupling", "program": "dft", "known_error": "In our tests on 44 magnetic insulators of 3d metals, HSE06 missed the measured gap, mostly an edge of absorption, by 0.7 eV on average, and was usually too wide."}, "notes": ["Whether the gap is direct is judged in the zone of the magnetic cell, which is twice as large as the crystal's primitive cell and folds its bands.", "Excitations within a partly filled d shell can absorb light far below this gap.", "The remaining notes are on the crystal's structure and ground state.", "r²SCAN+U+rVV10 can choose the wrong magnetic order, or give one to a crystal that really has none."], "caution": "The crystal's structure or ground state is in some doubt; see the notes after the results.", "structure": {"cell": {"a": 3.162, "c": 14.069}, "sites": [["Co", "3a", 0, 0, 0], ["O", "3a", 0, 0, 0.396], ["H", "3a", 0, 0, 0.4654], ["F", "3a", 0, 0, 0.5861]], "relaxed_in": "r²SCAN+U+rVV10 (U = 2.3 eV on Co)", "starting_structure": "a calculated one from the Alexandria database"}, "values": {"band_gap_eV": 4.42, "gap_type": "indirect", "least_direct_gap_eV": 4.68, "sizes_of_the_largest_moments_within_atomic_spheres_μB": {"Co": 2.62}}, "ground_state": {"method": "r²SCAN+U+rVV10", "program": "dft", "energy_above_hull_meV_per_atom": 12, "band_gap_eV": 3.4, "magnetic_order": "antiferromagnetic", "kind_of_order_is_decided_in_this_method": false}, "notes_on_the_results": {"notes": ["The remaining notes are on the crystal's structure and ground state.", "The crystal lies 12 meV per atom above another structure of this formula, one from our own calculations in space group Pmn2_1.", "The magnetic order is undecided, since the lowest states are too close to rank with confidence.", "The gap depends on the order: in r²SCAN+U+rVV10 and on the same k-points, another state, with a net moment of 3.0 μB per formula unit, has a gap that is 0.07 eV narrower."]}, "run_times": {"this_property": ["HSE06 single point with band energies (8 atoms, 100 k-points, bands at 4 k-points, spin-polarised): 22 s on 16 vCPUs (Intel Xeon)."]}}